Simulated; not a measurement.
{"formula": "Y3Ga3Cr2O12", "space_group": "Ia-3d", "property": "refractive index and optical absorption", "method": {"name": "r²SCAN+U by independent particles, moved to HSE06's gap, without excitons, local fields, phonons or spin–orbit coupling", "program": "dft", "known_error": "We have no test on magnets, and in our tests on 54 other crystals with direct gaps over 1.2 eV, it missed the refractive index measured below the gap by 3% on average."}, "notes": ["In a magnet one shift for all transitions is crude, and those within an ion's own shell, which colour many such crystals, are missing.", "The onsets share the error of HSE06's gap. In our tests on 44 magnetic insulators of 3d metals, HSE06 missed the measured gap, mostly an edge of absorption, by 0.7 eV on average, and was usually too wide.", "The remaining notes are on the crystal's structure and ground state.", "In our tests on oxides, the gap in r²SCAN with a U missed measured ones by 0.5 eV on average, and was about as often too wide as too narrow.", "r²SCAN+U can choose the wrong magnetic order, or give one to a crystal that really has none."], "caution": "The crystal's structure or ground state is in some doubt; see the notes after the results.", "structure": {"cell": {"a": 12.286}, "sites": [["Y", "24c", 0.125, 0, 0.25], ["Ga", "24d", 0.375, 0, 0.25], ["Cr", "16a", 0, 0, 0], ["O", "96h", 0.0276, 0.056, 0.6505]], "relaxed_in": "r²SCAN+U (U = 1 eV on Cr)", "starting_structure": "a calculated one from the Materials Project"}, "values": {"refractive_index_at_long_wavelengths": 1.94, "electronic_permittivity": 3.75, "refractive_index_at_589_nm": 1.97, "abbe_number": 44, "onset_of_direct_absorption_at_1_per_μm_eV": 5.2, "onset_above_band_gap_eV": 0.36, "onset_of_direct_absorption_at_10_per_μm_eV": 6.27, "direct_absorption_at_589_nm_per_μm": 0, "efficiency_of_an_ideal_solar_cell_0.5_μm_thick_by_direct_absorption_percent": 0.0}, "ground_state": {"method": "r²SCAN+U", "program": "dft", "energy_above_hull_meV_per_atom": 0, "magnetic_order": "antiferromagnetic", "kind_of_order_is_decided_in_this_method": false}, "notes_on_the_results": {"notes": ["Every transition is moved up by 1.34 eV, which makes the least direct gap 4.88 eV, as in HSE06. The band gap in HSE06 is 4.84 eV, and without phonons nothing is absorbed between the two.", "The transition across r²SCAN+U's least direct gap, at Γ, is forbidden or nearly so: its Kane energy 2|p|²/m is under 0.01 eV. The first transition at that point whose mean Kane energy is 1 eV or more lies 1.13 eV higher.", "Direct absorption that is under 1 per μm, but can still matter in a thick piece, begins at the least direct gap of 4.88 eV.", "Up to 12 eV, the mean ε₂, smoothed by 0.1 eV, has peaks of 0.50 at 5.4 eV, 4.9 at 8.0 eV, 4.3 at 9.7 eV and 4.7 at 11.5 eV.", "The remaining notes are on the crystal's structure and ground state.", "The magnetic order is undecided, since the lowest states are too close to rank with confidence."]}, "run_times": {"this_property": ["HSE06 single point (80 atoms, 2×2×2 k-mesh, spin-polarised): 76 s on 32 vCPUs (Intel Xeon).", "r²SCAN+U single point with independent-particle optics (80 atoms, 4×4×4 k-mesh, 655 bands, k·p interpolation between the k-points, spin-polarised): 6.9 min on 16 vCPUs (Intel Xeon).", "r²SCAN+U single point with independent-particle optics (80 atoms, 4×4×4 k-mesh, 1 k-point for the optics, 227 empty bands, spin-polarised): 8.8 min on 16 vCPUs (Intel Xeon).", "Together these used 4.8 vCPU-hours."]}}